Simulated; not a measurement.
{"material": "amorphous P₀.₉Nb₀.₁O₂.₅ on monolayer MoSe₂", "family": "amorphous insulators on monolayer channels", "design": {"channel": "MoSe2", "host": "P", "guest": "Nb", "share": 0.1, "nitrogen": 0}, "what": "one periodic stack of amorphous P₀.₉Nb₀.₁O₂.₅ and monolayer MoSe₂, with two interfaces", "formula": "Mo12Nb4H8O99P34Se24", "method": "A stack is periodic, with one perfect trigonal prismatic sheet of 12 formula units between the two faces of a film of the insulator. The film was melted and quenched alone by the learned potential PET-MAD, with every mass set to 25 u, and four hydrogens on each face, which extra anions balance (two H₂O in an oxide). Restraints kept it within 21 Å, the anions apart, and each hydrogen on an anion near its face. That potential, with D3's dispersion, laid the sheet on the film and set the stack's height. Then r²SCAN+rVV10 relaxed its atoms for up to about eight steps at Γ, and r²SCAN at one other k-point lined up the sheet and the film's middle by the potentials at their atoms. The insulator's edges are medians over 6 cells of the glass alone, which PET-MAD quenched and r²SCAN relaxed. They are from PBE0 with 1/ε∞ of exact exchange, in one snapshot of PET-MAD's zero-point and 300 K vibrations. The sheet is cut from the 2H crystal, as r²SCAN+rVV10 relaxes that. Its edges are the free sheet's in HSE06, each moved as spin–orbit coupling moves r²SCAN's. The code is our DFT code, but for the crystal, the spin–orbit shifts and the glass's ε∞, which are VASP's.", "check_against_measurements": {"summary": "This method failed its check, against 20 barriers for holes by photoemission on MoS₂ and WS₂ of one or more layers. A change of insulator was 1.31 eV off (root mean square), where 0.5 was allowed and predicting no change gives 1.28. The values were 1.0 eV off, and the worst, one each of TiO₂ and ZnO, 2.5 eV. Three changes of channel on silica were 0.95 eV off, against 0.57. Six conduction edges by internal photoemission were from 0.4 eV too low to 1.4 eV too high. These figures are from before hydrogen was tethered to the anions in the melt. The channel's gap, which the barrier for electrons subtracts, is unchecked, as are the density, the permittivity and the bonds.", "properties": {}}, "caveats": ["The barriers rest on the dipoles of the film's faces, which the potential and the assumed amount of hydrogen set, and the standard errors leave that out. The potential feels no long-range field, and nothing keeps a film unpolarised. So a stack's barriers are for the film's middle, between faces whose own can differ by 2 eV. An insulator that is grown on a sheet may meet it quite differently, and its screening of the sheet's gap isn't included.", "A stack has a gap if r²SCAN gives it over 0.3 eV at its one k-point. The others are averaged in, and the mean is unsound if they are the majority.", "By our own rule, a cell is partly crystallised if its cations' strongest Bragg peak is over half a perfect crystal's. Glassy ones have 0.15 to 0.4 of it, and some lie between.", "The hybrid's gaps of these glasses can miss those of real films by about 2 eV either way. Silica's is 9.9 eV against a measured 8.9 (Afanas'ev and Stesmans, 2000).", "The quick quench leaves defects in some films, such as molecules of water, or silicon with under four anions."], "this_stack": {"electron_barrier_ev": null, "hole_barrier_ev": null, "r2scan_gap_at_one_k_point_ev": 0.154}, "mean_of_all_stacks": {"electron_barrier_ev": null, "hole_barrier_ev": null, "percent_with_a_gap": 6.25}, "partly_crystallised": false, "strongest_bragg_peak_of_the_cations": 0.285, "closest_pair_across_without_hydrogen": {"atoms": "Se–O", "angstrom": 3.16}, "hydrogens_on_no_anion": 0, "oxygens_with_two_or_more_hydrogens": 1, "quench_ps": 15.0, "structure_from_learned_potential": {"lattice_angstrom": [[11.46, 0.0, 0.0], [-5.73, 9.924, 0.0], [0.0, 0.0, 28.875]], "sites_fractional": [["Mo", 0.1697, 0.6625, 0.0609], ["Se", 0.8355, 0.3287, 0.0027], ["Se", 0.8341, 0.3278, 0.1169], ["Mo", 0.3362, 0.9953, 0.0604], ["Se", 0.0036, 0.662, 0.0032], ["Se", 0.0014, 0.663, 0.1172], ["Mo", 0.1694, 0.1617, 0.0595], ["Se", 0.8353, 0.8285, 0.0028], ["Se", 0.8357, 0.8288, 0.1175], ["Mo", 0.3366, 0.4954, 0.0605], ["Se", 0.0022, 0.1622, 0.0027], ["Se", 0.0035, 0.163, 0.1169], ["Mo", 0.5026, 0.828, 0.0606], ["Se", 0.1692, 0.4957, 0.0037], ["Se", 0.1697, 0.495, 0.1177], ["Mo", 0.5025, 0.3284, 0.0606], ["Se", 0.1704, 0.9952, 0.0025], ["Se", 0.1688, 0.9957, 0.1173], ["Mo", 0.6688, 0.6622, 0.0605], ["Se", 0.337, 0.3293, 0.0028], ["Se", 0.3344, 0.3272, 0.1172], ["Mo", 0.836, 0.9952, 0.0603], ["Se", 0.5023, 0.662, 0.003], ["Se", 0.5027, 0.6616, 0.1182], ["Mo", 0.6684, 0.161, 0.0601], ["Se", 0.3358, 0.828, 0.0032], ["Se", 0.3371, 0.8297, 0.1177], ["Mo", 0.8353, 0.4956, 0.0603], ["Se", 0.5025, 0.1617, 0.0033], ["Se", 0.5027, 0.1618, 0.1179], ["Mo", 0.0026, 0.8293, 0.0599], ["Se", 0.6689, 0.4954, 0.0031], ["Se", 0.6688, 0.4956, 0.1179], ["Mo", 0.0023, 0.3288, 0.0602], ["Se", 0.669, 0.994, 0.0033], ["Se", 0.6695, 0.9954, 0.1178], ["P", 0.8076, 0.1839, 0.5104], ["O", 0.725, 0.8896, 0.793], ["P", 0.9947, 0.9031, 0.6183], ["O", 0.3677, 0.0336, 0.3892], ["O", 0.2875, 0.7552, 0.8271], ["P", 0.0847, 0.5744, 0.2337], ["O", 0.0349, 0.2902, 0.8864], ["O", 0.185, 0.7156, 0.2143], ["O", 0.5629, 0.192, 0.8382], ["O", 0.9616, 0.2922, 0.3108], ["O", 0.3153, 0.2087, 0.2437], ["O", 0.8723, 0.4097, 0.7793], ["O", 0.3579, 0.2138, 0.8145], ["O", 0.4067, 0.1858, 0.8996], ["O", 0.6535, 0.0884, 0.5053], ["P", 0.4154, 0.7233, 0.7018], ["O", 0.743, 0.8496, 0.707], ["O", 0.986, 0.4819, 0.3642], ["O", 0.3215, 0.9337, 0.6815], ["O", 0.1929, 0.4902, 0.3327], ["O", 0.5205, 0.7879, 0.7449], ["O", 0.2196, 0.368, 0.8411], ["O", 0.7072, 0.4623, 0.5229], ["O", 0.779, 0.2677, 0.7115], ["O", 0.4536, 0.9899, 0.6039], ["O", 0.4085, 0.581, 0.5013], ["O", 0.6934, 0.3217, 0.4505], ["P", 0.6364, 0.1076, 0.8479], ["O", 0.1735, 0.5064, 0.2471], ["P", 0.1447, 0.4392, 0.8666], ["O", 0.8027, 0.6769, 0.4783], ["O", 0.1274, 0.817, 0.7392], ["O", 0.6422, 0.64, 0.5425], ["P", 0.6066, 0.3369, 0.3026], ["Nb", 0.1041, 0.3043, 0.4547], ["O", 0.985, 0.483, 0.1994], ["O", 0.0198, 0.5885, 0.278], ["P", 0.2625, 0.8497, 0.7277], ["O", 0.8285, 0.6809, 0.714], ["O", 0.8413, 0.919, 0.2869], ["O", 0.6981, 0.8924, 0.5687], ["P", 0.8077, 0.7695, 0.2664], ["O", 0.2197, 0.5443, 0.9002], ["P", 0.67, 0.5704, 0.5048], ["O", 0.3034, 0.3766, 0.4505], ["O", 0.7312, 0.4469, 0.3235], ["P", 0.4018, 0.4447, 0.4911], ["O", 0.9694, 0.2583, 0.7539], ["O", 0.1539, 0.7791, 0.5308], ["O", 0.6092, 0.2685, 0.2595], ["O", 0.8094, 0.7157, 0.8262], ["P", 0.1235, 0.2251, 0.8665], ["P", 0.9364, 0.3564, 0.7344], ["O", 0.2997, 0.0868, 0.3173], ["O", 0.0745, 0.4755, 0.8269], ["O", 0.9069, 0.6591, 0.8973], ["O", 0.8193, 0.2588, 0.239], ["O", 0.4594, 0.8558, 0.5169], ["Nb", 0.9048, 0.9271, 0.8211], ["P", 0.9057, 0.653, 0.4492], ["O", 0.5026, 0.9857, 0.4413], ["P", 0.0378, 0.3884, 0.348], ["O", 0.9662, 0.1001, 0.2207], ["O", 0.9349, 0.8563, 0.2299], ["O", 0.3988, 0.3628, 0.5301], ["P", 0.7739, 0.4001, 0.4894], ["P", 0.8752, 0.8233, 0.7125], ["P", 0.454, 0.9685, 0.653], ["O", 0.4799, 0.847, 0.6664], ["O", 0.8896, 0.7787, 0.5968], ["O", 0.8961, 0.9664, 0.5168], ["P", 0.3706, 0.8977, 0.8183], ["P", 0.9317, 0.7165, 0.8474], ["O", 0.1397, 0.975, 0.6111], ["O", 0.9422, 0.0223, 0.6024], ["O", 0.2804, 0.9549, 0.4651], ["O", 0.8194, 0.3242, 0.5246], ["O", 0.6932, 0.0296, 0.7344], ["P", 0.5664, 0.9416, 0.4811], ["O", 0.7748, 0.0973, 0.6505], ["O", 0.6787, 0.687, 0.2443], ["O", 0.4947, 0.384, 0.2964], ["O", 0.457, 0.983, 0.3139], ["O", 0.1143, 0.9756, 0.5106], ["O", 0.7668, 0.1564, 0.8266], ["P", 0.4102, 0.1559, 0.8475], ["O", 0.9415, 0.9105, 0.7569], ["O", 0.0402, 0.115, 0.8311], ["Nb", 0.5198, 0.7304, 0.5439], ["P", 0.6757, 0.8897, 0.7449], ["O", 0.2311, 0.9596, 0.2392], ["O", 0.0349, 0.8684, 0.8465], ["P", 0.962, 0.9975, 0.2511], ["P", 0.3986, 0.3681, 0.2545], ["O", 0.0857, 0.7684, 0.3497], ["O", 0.5261, 0.9596, 0.8301], ["P", 0.2776, 0.5244, 0.2868], ["O", 0.6487, 0.8818, 0.4676], ["O", 0.3965, 0.5959, 0.6868], ["P", 0.1511, 0.8663, 0.4956], ["O", 0.9823, 0.6334, 0.8186], ["O", 0.8589, 0.4283, 0.8686], ["O", 0.3769, 0.9413, 0.7651], ["O", 0.5592, 0.5066, 0.4673], ["O", 0.4294, 0.6777, 0.5922], ["O", 0.0606, 0.3214, 0.391], ["O", 0.1843, 0.1857, 0.9038], ["P", 0.9355, 0.4757, 0.8248], ["O", 0.332, 0.9922, 0.8458], ["O", 0.9673, 0.9147, 0.6732], ["O", 0.4562, 0.4422, 0.2122], ["P", 0.8438, 0.9956, 0.5641], ["O", 0.5635, 0.0918, 0.6826], ["P", 0.4227, 0.0726, 0.3375], ["O", 0.5335, 0.2256, 0.3439], ["O", 0.8856, 0.1943, 0.4684], ["O", 0.9119, 0.5356, 0.476], ["Nb", 0.947, 0.6208, 0.3353], ["O", 0.2862, 0.3888, 0.2791], ["O", 0.6305, 0.0897, 0.9021], ["O", 0.0415, 0.7839, 0.4542], ["O", 0.0161, 0.474, 0.7057], ["O", 0.1048, 0.1948, 0.5136], ["O", 0.1086, 0.4351, 0.483], ["O", 0.4051, 0.6484, 0.2873], ["O", 0.2873, 0.7256, 0.7213], ["O", 0.0351, 0.0638, 0.4419], ["O", 0.8183, 0.9227, 0.8777], ["O", 0.8594, 0.7112, 0.3028], ["O", 0.8529, 0.14, 0.5548], ["O", 0.8597, 0.6185, 0.401], ["P", 0.7167, 0.1275, 0.6901], ["O", 0.0958, 0.0504, 0.2818], ["O", 0.2872, 0.7797, 0.4105], ["P", 0.3508, 0.9196, 0.4238], ["P", 0.2362, 0.0665, 0.2678], ["P", 0.042, 0.0545, 0.493], ["H", 0.7328, 0.2594, 0.2476], ["H", 0.8798, 0.3437, 0.2208], ["H", 0.8717, 0.2646, 0.2683], ["H", 0.2011, 0.7997, 0.2297], ["H", 0.7315, 0.852, 0.8877], ["H", 0.8817, 0.5609, 0.8957], ["H", 0.3226, 0.1911, 0.9055], ["H", 0.7208, 0.1236, 0.9141]]}, "structure_after_r2scan": {"lattice_angstrom": [[11.46, 0.0, 0.0], [-5.73, 9.924, 0.0], [0.0, 0.0, 28.875]], "sites_fractional": [["Mo", 0.1626, 0.6283, 0.0561], ["Se", 0.8289, 0.2947, 0.9982], ["Se", 0.8273, 0.2942, 0.1131], ["Mo", 0.3286, 0.9617, 0.0559], ["Se", 0.9967, 0.628, 0.9984], ["Se", 0.9951, 0.6295, 0.113], ["Mo", 0.162, 0.1282, 0.0558], ["Se", 0.828, 0.7948, 0.9982], ["Se", 0.8289, 0.7949, 0.1133], ["Mo", 0.3293, 0.4619, 0.0566], ["Se", 0.9955, 0.1285, 0.9984], ["Se", 0.9955, 0.128, 0.1135], ["Mo", 0.4955, 0.7946, 0.0558], ["Se", 0.1624, 0.4607, 0.9992], ["Se", 0.1625, 0.4616, 0.1139], ["Mo", 0.4961, 0.2954, 0.0567], ["Se", 0.1627, 0.9623, 0.9979], ["Se", 0.1615, 0.9613, 0.1134], ["Mo", 0.6618, 0.6281, 0.056], ["Se", 0.3302, 0.2961, 0.9994], ["Se", 0.3279, 0.294, 0.114], ["Mo", 0.829, 0.9618, 0.0559], ["Se", 0.4948, 0.6273, 0.9985], ["Se", 0.4961, 0.6291, 0.114], ["Mo", 0.6613, 0.1276, 0.0558], ["Se", 0.3286, 0.7948, 0.9982], ["Se", 0.3302, 0.7958, 0.1132], ["Mo", 0.8286, 0.4619, 0.0558], ["Se", 0.4944, 0.129, 0.9989], ["Se", 0.4954, 0.1276, 0.1139], ["Mo", 0.9956, 0.7954, 0.0553], ["Se", 0.6614, 0.4613, 0.9984], ["Se", 0.6632, 0.4626, 0.114], ["Mo", 0.9953, 0.2945, 0.0562], ["Se", 0.6623, 0.9606, 0.9983], ["Se", 0.6621, 0.9614, 0.1134], ["P", 0.8142, 0.1925, 0.5125], ["O", 0.7204, 0.9199, 0.7948], ["P", 0.9939, 0.9179, 0.6237], ["O", 0.374, 0.0365, 0.3929], ["O", 0.2751, 0.7852, 0.8284], ["P", 0.0925, 0.5538, 0.2331], ["O", 0.0297, 0.3137, 0.8862], ["O", 0.1868, 0.6923, 0.2109], ["O", 0.5686, 0.2192, 0.8375], ["O", 0.9627, 0.2871, 0.3145], ["O", 0.3282, 0.1978, 0.2445], ["O", 0.8557, 0.4242, 0.7777], ["O", 0.37, 0.2447, 0.8083], ["O", 0.4184, 0.2342, 0.8955], ["O", 0.6605, 0.0964, 0.5079], ["P", 0.4082, 0.7423, 0.7047], ["O", 0.7422, 0.8805, 0.709], ["O", 0.0016, 0.485, 0.3666], ["O", 0.3118, 0.9485, 0.6816], ["O", 0.2002, 0.479, 0.3332], ["O", 0.5169, 0.8092, 0.7465], ["O", 0.208, 0.3923, 0.8382], ["O", 0.7176, 0.4747, 0.5231], ["O", 0.7658, 0.289, 0.7076], ["O", 0.4368, 0.9943, 0.6031], ["O", 0.4178, 0.5905, 0.5045], ["O", 0.6971, 0.3271, 0.4519], ["P", 0.6333, 0.1271, 0.8484], ["O", 0.1862, 0.4913, 0.247], ["P", 0.1339, 0.4625, 0.8649], ["O", 0.8083, 0.6816, 0.4747], ["O", 0.1167, 0.834, 0.7388], ["O", 0.6588, 0.6563, 0.5418], ["P", 0.6203, 0.3311, 0.3051], ["Nb", 0.1105, 0.3125, 0.4576], ["O", 0.9874, 0.4566, 0.2018], ["O", 0.0382, 0.5767, 0.2789], ["P", 0.2536, 0.8698, 0.729], ["O", 0.812, 0.7005, 0.7176], ["O", 0.8606, 0.9171, 0.2879], ["O", 0.7035, 0.9051, 0.5733], ["P", 0.8234, 0.771, 0.2632], ["O", 0.2089, 0.5724, 0.8966], ["P", 0.6798, 0.5816, 0.5041], ["O", 0.3096, 0.3864, 0.4536], ["O", 0.7451, 0.445, 0.3245], ["P", 0.4091, 0.4539, 0.4939], ["O", 0.9555, 0.2786, 0.7489], ["O", 0.1545, 0.7758, 0.5314], ["O", 0.6203, 0.2562, 0.2635], ["O", 0.7973, 0.7354, 0.827], ["P", 0.1166, 0.2496, 0.8646], ["P", 0.9215, 0.3789, 0.7323], ["O", 0.3202, 0.083, 0.3179], ["O", 0.0576, 0.4911, 0.8248], ["O", 0.8916, 0.6719, 0.8973], ["O", 0.8203, 0.2339, 0.2385], ["O", 0.4681, 0.8633, 0.5218], ["Nb", 0.8934, 0.946, 0.8253], ["P", 0.9148, 0.6585, 0.447], ["O", 0.5063, 0.9888, 0.4457], ["P", 0.046, 0.3863, 0.3497], ["O", 0.9968, 0.1178, 0.2282], ["O", 0.9456, 0.8639, 0.2259], ["O", 0.4055, 0.3712, 0.5328], ["P", 0.7805, 0.4083, 0.4898], ["P", 0.8674, 0.8446, 0.7167], ["P", 0.4419, 0.981, 0.6526], ["O", 0.4711, 0.8629, 0.668], ["O", 0.8849, 0.796, 0.6019], ["O", 0.8985, 0.9723, 0.5215], ["P", 0.3634, 0.9269, 0.8193], ["P", 0.9176, 0.7317, 0.8482], ["O", 0.1384, 0.9817, 0.6162], ["O", 0.9498, 0.0414, 0.6064], ["O", 0.2847, 0.9621, 0.4689], ["O", 0.8272, 0.334, 0.5256], ["O", 0.6796, 0.0523, 0.7345], ["P", 0.5725, 0.947, 0.485], ["O", 0.7652, 0.1113, 0.6505], ["O", 0.6898, 0.69, 0.2442], ["O", 0.5057, 0.3737, 0.298], ["O", 0.4768, 0.978, 0.3234], ["O", 0.1101, 0.9704, 0.5144], ["O", 0.7646, 0.1739, 0.8279], ["P", 0.4182, 0.1925, 0.8448], ["O", 0.9345, 0.9305, 0.7606], ["O", 0.0283, 0.1369, 0.8302], ["Nb", 0.5292, 0.7379, 0.5484], ["P", 0.6707, 0.9166, 0.7466], ["O", 0.2526, 0.9482, 0.241], ["O", 0.0229, 0.8831, 0.8483], ["P", 0.9818, 0.0011, 0.2526], ["P", 0.4099, 0.3568, 0.2556], ["O", 0.0997, 0.7671, 0.3484], ["O", 0.5195, 0.9836, 0.8278], ["P", 0.287, 0.5102, 0.2875], ["O", 0.6561, 0.8893, 0.4712], ["O", 0.3861, 0.6131, 0.6904], ["P", 0.1531, 0.8672, 0.4976], ["O", 0.9635, 0.6475, 0.8175], ["O", 0.841, 0.44, 0.867], ["O", 0.3663, 0.9667, 0.7653], ["O", 0.5639, 0.5136, 0.4687], ["O", 0.442, 0.6779, 0.5972], ["O", 0.0696, 0.3209, 0.3938], ["O", 0.1846, 0.2106, 0.8989], ["P", 0.9185, 0.4904, 0.8237], ["O", 0.334, 0.0276, 0.8465], ["O", 0.9658, 0.9328, 0.6778], ["O", 0.4675, 0.4338, 0.214], ["P", 0.8495, 0.0071, 0.5681], ["O", 0.5533, 0.1093, 0.6795], ["P", 0.4393, 0.0716, 0.3418], ["O", 0.5498, 0.2242, 0.3482], ["O", 0.8927, 0.2002, 0.4708], ["O", 0.9185, 0.5414, 0.4752], ["Nb", 0.9628, 0.6196, 0.3324], ["O", 0.2969, 0.3752, 0.2816], ["O", 0.6162, 0.0955, 0.9013], ["O", 0.049, 0.7892, 0.4543], ["O", 0.0011, 0.4998, 0.7049], ["O", 0.1102, 0.1936, 0.5125], ["O", 0.1146, 0.4449, 0.4847], ["O", 0.4142, 0.6345, 0.2895], ["O", 0.2822, 0.7472, 0.7245], ["O", 0.0246, 0.0434, 0.4437], ["O", 0.8122, 0.9378, 0.8816], ["O", 0.8813, 0.7068, 0.2954], ["O", 0.8604, 0.1518, 0.5572], ["O", 0.8735, 0.6246, 0.3986], ["P", 0.706, 0.1459, 0.6887], ["O", 0.1126, 0.0343, 0.2832], ["O", 0.289, 0.7825, 0.4165], ["P", 0.3545, 0.9238, 0.428], ["P", 0.2542, 0.0553, 0.2682], ["P", 0.04, 0.0498, 0.4943], ["H", 0.7381, 0.2409, 0.2476], ["H", 0.8847, 0.3187, 0.2202], ["H", 0.8704, 0.24, 0.2676], ["H", 0.2119, 0.7775, 0.2268], ["H", 0.7363, 0.8899, 0.9022], ["H", 0.8642, 0.5736, 0.8961], ["H", 0.3323, 0.234, 0.9025], ["H", 0.6965, 0.1495, 0.92]]}, "definitions": "The barrier for holes is the channel's valence edge less the insulator's, and that for electrons is the insulator's conduction edge less the channel's. By our own rule, the glass's valence edge passes over one filled level for every 20 anions, which in oxides usually puts it 0.2 to 0.7 eV under the highest, and with nitrogen can put it further. Its conduction edge passes over up to as many empty levels that are spread over fewer than ten atoms.", "notes_on_the_results": {"why_null": "Most of this design's stacks have no gap, so charge can cross their interfaces and pin the line-up. The mean barriers are left null, as are those of each stack with no gap."}, "run_times": ["r²SCAN and HSE06 on the channel in our DFT code, 2 runs (3 to 12 atoms): 10 to 58 s each on 16 vCPUs (AMD EPYC).", "melt, quench and vibrations of the glass with PET-MAD, 6 runs (105 atoms): 2,076 to 3,043 s each on 4 vCPUs (AMD EPYC).", "r²SCAN relaxation of the glass in our DFT code, 6 runs (105 atoms): 503 to 1,063 s each on 16 vCPUs (AMD EPYC, Intel Xeon).", "levels of the glass in our DFT code, once with HSE06 and twice with dielectric-dependent PBE0, 6 runs (105 atoms): 266 to 417 s each on 16 vCPUs (AMD EPYC, Intel Xeon).", "melt and quench of the film with PET-MAD, 16 runs (145 atoms): 1,840 to 4,997 s each on 4 vCPUs (AMD EPYC).", "relaxation of the sheet on the film with PET-MAD and D3, 16 runs (181 atoms): 551 to 871 s each on 4 vCPUs (AMD EPYC).", "r²SCAN+rVV10 relaxation of the stack in our DFT code, 16 runs (181 atoms): 89 to 230 s each on 16 vCPUs (AMD EPYC, Intel Xeon)."]}